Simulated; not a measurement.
{"formula": "La2ZrS5", "space_group": "Pnma", "property": "phonon spectrum", "method": {"name": "harmonic phonons by finite displacements in r²SCAN", "program": "The DFT code for the forces and phonopy 4.13 for the interpolation, with our own scripts for the force constants and sums", "known_error": "In our tests of r²SCAN on insulators without moments, the highest optical frequency at Γ, without any longitudinal shift, was typically 1.3% from the measured one (91 crystals) and the entropy at 298 K 1.2% (62), with nine in ten within about 6 and 4%, but one soft polar mode was 30% too low."}, "notes": ["The force constants are from frozen waves at 8 distinct wavevectors, on a superlattice that is at least 14 Å across.", "The LO–TO splitting is from Born charges and ε∞ found by perturbation theory with r²SCAN.", "The optical frequencies at Γ are without the shift of the longitudinal modes.", "The sums over the modes are given whether or not the crystal survives to each temperature, and leave out anharmonicity and thermal expansion.", "An instability between the calculated wavevectors could be missed, as could a weak one to a uniform strain.", "The Debye temperature is that of a Debye spectrum with the same mean frequency, and can lie far from the usual one, which rests on the sound waves.", "The dispersion's lines are in the reciprocal axes of the conventional cell, and run from Γ up to the wave that doubles the primitive cell. A point with * is interpolated, which is least sure for the lowest branches, and can make a real mode imaginary. At ζ = 0 the longitudinal modes have their shift for that direction. Only the lowest and the highest modes are listed, and … stands for the rest.", "Wavevectors q are in the reciprocal axes of the conventional cell.", "The remaining notes are on the crystal's structure and ground state.", "The gap in r²SCAN is typically 20 to 30% too narrow, by our tests."], "structure": {"cell": {"a": 11.599, "b": 8.224, "c": 7.445}, "sites": [["La", "8d", 0.1724, 0.0013, 0.0529], ["Zr", "4c", 0.0093, 0.25, 0.5729], ["S", "4c", 0.0046, 0.25, 0.9417], ["S", "4c", 0.19, 0.25, 0.3576], ["S", "4c", 0.2932, 0.25, 0.8368], ["S", "8d", 0.0762, 0.5339, 0.6739]], "relaxed_in": "r²SCAN", "starting_structure": "a measured one from the Crystallography Open Database"}, "values": {"has_imaginary_modes": false, "highest_frequency_cm-1": 342, "optical_frequencies_at_gamma_cm-1": [50, 59, 70, 74, 75, 78, 81, 82, 82, 90, 94, 95, 105, 105, 106, 106, 108, 111, 114, 116, 116, 123, 124, 128, 132, 133, 135, 139, 142, 145, 152, 152, 156, 159, 160, 163, 167, 168, 172, 184, 191, 193, 196, 199, 200, 203, 205, 205, 208, 208, 210, 211, 214, 216, 216, 221, 222, 224, 229, 229, 233, 234, 247, 249, 250, 251, 252, 253, 257, 258, 259, 262, 265, 267, 277, 280, 280, 287, 287, 293, 293, 294, 298, 303, 309, 311, 316, 320, 323, 325, 326, 329, 331], "highest_longitudinal_frequency_at_gamma_cm-1": 342, "frequencies_at_zone_boundary_cm-1": {"q = (1/2, 0, 0)": [31, 31, 43, 43, 69, 69, 69, 69, 79, 79, 86, 86, 91, 91, 94, 94, 104, 104, 109, 109, 109, 109, 116, 116, 129, 129, 135, 135, 137, 137, 142, 142, 144, 144, 152, 152, 160, 160, 164, 164, 173, 173, 186, 186, 195, 195, 199, 199, 206, 206, 207, 207, 209, 209, 211, 211, 218, 218, 220, 220, 230, 230, 236, 236, 242, 242, 250, 250, 254, 254, 259, 259, 262, 262, 264, 264, 272, 272, 280, 280, 292, 292, 297, 297, 299, 299, 312, 312, 313, 313, 325, 325, 328, 328, 329, 329], "q = (0, 0, 1/2)": [46, 46, 63, 63, 67, 67, 82, 82, 85, 85, 88, 88, 93, 93, 96, 96, 98, 98, 107, 107, 108, 108, 112, 112, 120, 120, 124, 124, 141, 141, 144, 144, 146, 146, 153, 153, 156, 156, 164, 164, 171, 171, 185, 185, 191, 191, 193, 193, 197, 197, 204, 204, 210, 210, 220, 220, 222, 222, 226, 226, 232, 232, 232, 232, 241, 241, 242, 242, 253, 253, 256, 256, 261, 261, 276, 276, 278, 278, 284, 284, 290, 290, 295, 295, 300, 300, 308, 308, 308, 308, 318, 318, 330, 330, 331, 331], "q = (1/2, 1/2, 0)": [52, 52, 52, 52, 69, 69, 69, 69, 90, 90, 90, 90, 104, 104, 104, 104, 108, 108, 108, 108, 119, 119, 119, 119, 125, 125, 125, 125, 135, 135, 135, 135, 141, 141, 141, 141, 159, 159, 159, 159, 171, 171, 171, 171, 200, 200, 200, 200, 206, 206, 206, 206, 212, 212, 212, 212, 224, 224, 224, 224, 231, 231, 231, 231, 244, 244, 244, 244, 256, 256, 256, 256, 265, 265, 265, 265, 271, 271, 271, 271, 295, 295, 295, 295, 306, 306, 306, 306, 321, 321, 321, 321, 332, 332, 332, 332], "q = (0, 1/2, 0)": [57, 57, 62, 62, 62, 62, 71, 71, 80, 80, 89, 89, 101, 101, 105, 105, 111, 111, 112, 112, 112, 112, 119, 119, 120, 120, 128, 128, 132, 132, 139, 139, 140, 140, 147, 147, 156, 156, 160, 160, 165, 165, 180, 180, 199, 199, 202, 202, 203, 203, 210, 210, 211, 211, 215, 215, 222, 222, 225, 225, 230, 230, 237, 237, 241, 241, 245, 245, 255, 255, 256, 256, 260, 260, 263, 263, 266, 266, 275, 275, 300, 300, 300, 300, 301, 301, 310, 310, 313, 313, 324, 324, 331, 331, 337, 337], "q = (0, 1/2, 1/2)": [59, 59, 62, 62, 74, 74, 75, 75, 89, 89, 92, 92, 96, 96, 97, 97, 102, 102, 105, 105, 112, 112, 119, 119, 130, 130, 130, 130, 136, 136, 140, 140, 142, 142, 143, 143, 156, 156, 159, 159, 173, 173, 176, 176, 190, 190, 193, 193, 207, 207, 213, 213, 216, 216, 218, 218, 221, 221, 225, 225, 227, 227, 229, 229, 236, 236, 237, 237, 253, 253, 256, 256, 259, 259, 266, 266, 276, 276, 284, 284, 292, 292, 298, 298, 301, 301, 303, 303, 317, 317, 322, 322, 329, 329, 333, 333], "q = (1/2, 0, 1/2)": [61, 61, 64, 64, 70, 70, 73, 73, 81, 81, 83, 83, 91, 91, 95, 95, 99, 99, 110, 110, 110, 110, 116, 116, 123, 123, 128, 128, 134, 134, 147, 147, 148, 148, 150, 150, 151, 151, 164, 164, 173, 173, 184, 184, 191, 191, 192, 192, 196, 196, 207, 207, 209, 209, 220, 220, 221, 221, 222, 222, 228, 228, 233, 233, 242, 242, 250, 250, 252, 252, 255, 255, 265, 265, 276, 276, 278, 278, 284, 284, 290, 290, 291, 291, 303, 303, 305, 305, 309, 309, 321, 321, 328, 328, 332, 332], "q = (1/2, 1/2, 1/2)": [63, 63, 63, 63, 71, 71, 71, 71, 86, 86, 86, 86, 96, 96, 96, 96, 105, 105, 105, 105, 121, 121, 121, 121, 134, 134, 134, 134, 138, 138, 138, 138, 142, 142, 142, 142, 155, 155, 155, 155, 172, 172, 172, 172, 192, 192, 192, 192, 207, 207, 207, 207, 217, 217, 217, 217, 222, 222, 222, 222, 229, 229, 229, 229, 234, 234, 234, 234, 256, 256, 256, 256, 264, 264, 264, 264, 281, 281, 281, 281, 294, 294, 294, 294, 305, 305, 305, 305, 318, 318, 318, 318, 330, 330, 330, 330]}, "dispersion_cm-1": {"(ζ, 0, 0)": {"ζ = 0": [0, 0, 0, 50, 59, 70, 74, 75, 77, 82, 82, 84, 90, 94, 95, 105, 105, "…", 323, 325, 325, 329, 330, 331], "ζ = 1/4*": [17, 23, 30, 50, 57, 68, 70, 78, 79, 81, 85, 87, 92, 93, 94, "…", 323, 326, 329, 330, 330], "ζ = 1/2": [31, 31, 43, 43, 69, 69, 69, 69, 79, 79, 86, 86, 91, 91, 94, 94, 104, 104, 109, 109, 109, 109, 116, 116, 129, 129, 135, 135, 137, 137, "…", 312, 312, 313, 313, 325, 325, 328, 328, 329, 329]}, "(0, ζ, 0)": {"ζ = 0": [0, 0, 0, 50, 59, 70, 74, 75, 77, 81, 82, 82, 90, 95, 95, 105, 105, "…", 325, 326, 329, 331, 342], "ζ = 1/4*": [32, 33, 51, 59, 64, 67, 74, 76, 77, 78, 84, 87, 89, 100, 102, "…", 324, 325, 328, 333, 341], "ζ = 1/2": [57, 57, 62, 62, 62, 62, 71, 71, 80, 80, 89, 89, 101, 101, 105, 105, 111, 111, 112, 112, 112, 112, 119, 119, 120, 120, 128, 128, 132, 132, "…", 310, 310, 313, 313, 324, 324, 331, 331, 337, 337]}, "(0, 0, ζ)": {"ζ = 0": [0, 0, 0, 50, 59, 70, 74, 76, 77, 81, 82, 82, 90, 94, 95, 105, 105, "…", 323, 325, 326, 329, 337], "ζ = 1/4*": [26, 37, 52, 58, 63, 65, 75, 76, 81, 81, 83, 85, 91, 94, 95, "…", 323, 326, 329, 331, 335], "ζ = 1/2": [46, 46, 63, 63, 67, 67, 82, 82, 85, 85, 88, 88, 93, 93, 96, 96, 98, 98, 107, 107, 108, 108, 112, 112, 120, 120, 124, 124, 141, 141, "…", 308, 308, 308, 308, 318, 318, 330, 330, 331, 331]}}, "density_of_states": {"bin_width_cm-1": 20, "percent_of_modes": [0, 1, 2, 6, 7, 9, 7, 8, 5, 5, 9, 9, 8, 6, 6, 6, 6, 0]}, "mean_frequency_cm-1": 193, "mean_frequency_by_element_cm-1": {"La": 111, "Zr": 164, "S": 231}, "debye_temperature_of_the_mean_frequency_K": 370, "widest_gap_cm-1": 0, "zero_point_energy_meV_per_atom": 35.9, "vibrational_free_energy_meV_per_atom": {"50 K": 35, "100 K": 32, "200 K": 16, "298 K": -11, "600 K": -135, "1000 K": -359}, "vibrational_entropy_J_per_K_mol_atoms": {"50 K": 2.7, "100 K": 9.4, "200 K": 21.7, "298 K": 30.5, "600 K": 47.2, "1000 K": 59.8}, "isochoric_heat_capacity_J_per_K_mol_atoms": {"50 K": 5.8, "100 K": 13.9, "200 K": 20.9, "298 K": 23.0, "600 K": 24.4, "1000 K": 24.8}, "isochoric_specific_heat_at_298_K_J_per_g_K": 0.347, "mean_on_site_force_constant_N_per_m": {"La": 119, "Zr": 174, "S": 109}, "rms_displacement_along_one_axis_at_298_K_Å": {"La": 0.084, "Zr": 0.078, "S": 0.089}, "rms_displacement_along_one_axis_at_0_K_Å": {"La": 0.036, "Zr": 0.038, "S": 0.051}, "rms_displacement_by_axis_at_298_K_Å": {"La": {"a": 0.091, "b": 0.074, "c": 0.087}, "Zr": {"a": 0.079, "b": 0.08, "c": 0.075}, "S": {"a": 0.095, "b": 0.083, "c": 0.086}}}, "ground_state": {"method": "r²SCAN", "program": "dft", "energy_above_hull_meV_per_atom": 0, "magnetic_order": "none"}, "notes_on_the_results": {"notes": ["The zone's boundary is listed only where a wave doubles the cell. The softest mode there has 63% of its kinetic energy on La, 25% on S and 12% on Zr, and moves the atoms mostly along c. La moves furthest.", "The spectrum has no gap wider than 6 cm⁻¹."]}, "run_times": {"this_property": ["r²SCAN single point, 121 runs: from 24 s (32 atoms, 64 k-points) to 6.5 min (64 atoms, 32 k-points) on 16 vCPUs, summing to 3.4 h.", "r²SCAN DFPT permittivity and Born charges with their ground state (32 atoms, 36 k-points, further k-points of its own for the field's response): 2.7 min on 16 vCPUs (AMD EPYC).", "phonopy, phonon spectrum and thermal properties from given force constants (32 atoms): 12 s on 4 vCPUs (Intel Xeon).", "phonopy, phonon density of states from given force constants (32 atoms): 2 s on 4 vCPUs (Intel Xeon).", "phonopy, phonon dispersion from given force constants (32 atoms): 2 s on 4 vCPUs (Intel Xeon).", "Together these used 56 vCPU-hours."]}}